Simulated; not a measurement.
{"formula": "Ba2Si", "space_group": "Pnma", "property": "point defect", "of": {"defect": "K on Ba's site", "site": ["Ba", "4c", 0.0189, 0.25, 0.1715]}, "method": {"name": "HSE06 supercell at one k-point, with the atoms held where r²SCAN left them after a search in PBEsol, and corrected for its size", "program": "VASP 6.6.1, with our DFT code for the band gap and the permittivities, and pydefect 0.10.1 for the correction"}, "notes": ["Only the nearest neighbours are listed, so longer bonds may be left out.", "A shallow level's depth isn't the hybrid's own, since the model takes its mass and permittivity from the study in r²SCAN."], "caution": "Some of these results are doubtful; see the notes after them.", "values": {"host_band_gap_eV": 0.3, "stable_charges": [0, -1], "transition_levels": [{"charges": "0/-1", "above_valence_band_eV": 0.0, "below_conduction_band_eV": 0.3, "kind": "shallow acceptor"}]}, "structure": {"cell": {"a": 8.465, "b": 5.411, "c": 10.121}, "sites": [["Ba", "4c", 0.0189, 0.25, 0.1715], ["Ba", "4c", 0.1464, 0.25, 0.5835], ["Si", "4c", 0.2492, 0.25, 0.9003]], "relaxed_in": "r²SCAN", "starting_structure": "a calculated one from the Materials Project"}, "ground_state": {"method": "r²SCAN", "program": "our DFT code", "energy_above_hull_meV_per_atom": 0, "magnetic_order": "none"}, "notes_on_the_results": {"notes": ["Charges from +1 to −1 were calculated, in a supercell of 48 atoms whose images lie 13.2 Å apart. There, at one mean-value k-point, away from Γ, VASP relaxed eleven defect structures with PBEsol, and then, with r²SCAN, the best at each charge that the defect held. A relaxation stops, often at its first step in the second functional, once it is predicted to gain under 4 meV more in the first or 8 meV in the second, and that gain is counted. One that runs out of steps may have up to 50 meV left. The size correction (after Kumagai and Oba) uses a static permittivity of 26 to 39 by axis, from our DFT code's perturbation theory with r²SCAN. That functional gives this crystal a direct gap of only 0.16 eV, so the permittivity is a rough one, from a coarse k-mesh that avoids the points of high symmetry. Of two sites it is on the one that is lowest at a charge of −1, by 0.14 eV in PBEsol. Its other charges were started only there, and on another site its levels may differ.", "VASP then ran HSE06 on two of the defect's structures and on the perfect cell, with the atoms held. Those are the states that were stable in r²SCAN or might become so, and the hybrid hasn't tested any other charge. The valence-band top is the perfect cell's highest level, moved by r²SCAN's step from its k-point to the true top, and the gap of 0.3 eV is HSE06's by our DFT code.", "As the Fermi level rises through the gap, the defect's charge goes from 0 to −1. (0/−1) is shallow: no deeper state of its hole was found, and a hydrogen-like model with a calculated band mass of 0.41 free-electron masses binds it by under 0.01 eV. No positive state was found to be stable in the gap.", "Counting from the valence-band top, the study from r²SCAN's energies, in the same gap, has (0/−1) shallow, under 0.01 eV from the valence-band top by a hydrogen-like model.", "At a charge of −1, it has 5 Si at 3.52 to 4.16 Å and 5 Ba at 3.84 to 4.03 Å, where Ba had 5 Si at 3.37 to 4.07 Å and 5 Ba at 3.93 to 4.07 Å.", "In HSE06 some of the charge is in a band at a charge of 0, so that state is left out.", "These further numbers aren't settled. A state at a charge of 0 isn't counted, since some of the charge is in a band. If it is counted, then by HSE06's own states, at 0 and −1, (0/−1) lies 0.14 eV inside the valence band. The energy of so spread a hole depends on the cell. At its one k-point, the perfect crystal's highest filled level lies 0.30 eV below the valence-band top, and the hole gains up to 0.07 eV by exchange with itself.", "The remaining notes are on the crystal's structure and ground state.", "In r²SCAN, a gap as narrow as this crystal's is often half the real one, or less."], "on_the_method": {"known_error": "Only two deep acceptors' levels were checked, which were 0.06 and 0.13 eV deeper than measured."}}, "run_times": {"this_property": ["Our DFT code, r²SCAN single point, 2 runs (12 atoms): 10 s (24 k-points) and 18 s (90 k-points) on 4 vCPUs (Intel Xeon).", "Our DFT code, HSE06 single point with band energies, 2 runs (12 atoms, 32 k-points): 69 s (bands at 2 k-points) and 92 s (bands at 4 k-points) on 32 vCPUs (Intel Xeon).", "Our DFT code, r²SCAN single point with band energies (12 atoms, 54 k-points, bands at 4 k-points): 15 s on 4 vCPUs (Intel Xeon).", "Our DFT code, r²SCAN DFPT permittivity and Born charges with their ground state (12 atoms, 24 k-points): 3.1 min on 16 vCPUs (Intel Xeon).", "Our DFT code, r²SCAN DFPT Γ-point phonons with their ground state (12 atoms, 24 k-points): 5.2 min on 16 vCPUs (Intel Xeon).", "pydefect, finite-size charge corrections, 12 runs: 2 s each on 4 vCPUs, summing to 24 s.", "Its runs, timed or not, include those on the perfect crystal, and the semilocal search for the defect's structures."]}}